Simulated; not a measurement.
{"title": "A matched pair for the selective deposition of Mo: MoF₆, with BuSH as the inhibitor, on W(110) and on Si₃N₄", "precursor": "MoF₆ [molybdenum hexafluoride]", "inhibitor": "BuSH [butanethiol]", "co-reactant": "H₂ [hydrogen]", "series": ["Selective deposition: each precursor, after BuSH [butanethiol], on two surfaces. The first is bare W(110), and the second is amorphous Si₃N₄ with 4.3 NH₂ and 4.3 NH per nm²", "Selective deposition: MoF₆ [molybdenum hexafluoride], after each inhibitor, on two surfaces. The first is bare W(110), and the second is amorphous Si₃N₄ with 4.3 NH₂ and 4.3 NH per nm²"], "method": "Plane-wave PAW DFT, on periodic slabs. Learned potentials quenched any glass and proposed the poses and paths, and r²SCAN+rVV10 refined the lowest, so it gives the structures, bond lengths and charges. The other functionals' energies are single points on those structures, with hybrids only where the slab has a gap. A lower pose or path may exist, and only a few sorts of first reaction were searched. On a layer those were up to three sorts at what is left of the surface, and one attack on the inhibitor.", "known_errors": "Such calculations failed our test of whether they predict a measured selectivity. A kinetic rule, which we fixed beforehand, turned their energies into a call of growth on one surface, on the other, or with no selectivity. It was right for 22 of 50 published cases (44%), where always saying “no selectivity” is right for 25. Of the 25 selective cases it got 6 and had 3 backwards, and it called 9 of the other 25 selective. Where all the functionals agreed it was right for 19 of 38. On 24 further cases it got 11, as does that same guess. This tests the slabs, the energies and that rule together, and says nothing of any one energy's accuracy. The simpler comparisons of rates that are given here weren't tested themselves, and neither they nor the methods' agreement should be read as a forecast of whether or where a film grows. Each surface is one small, ideal patch, which is taken to stay as it is. A rate is that of the most reactive site that was found, however scarce, so a face with few such sites can seem as reactive as one with many. Steps, grain boundaries, dirt, later reactions, the precursor's decomposition in the gas and the growth of nuclei are left out, so a ratio of first steps' rates isn't a film's selectivity. This method's transition states missed our check against measurements: r²SCAN+rVV10 put 18 of 19, mostly of small molecules on silicon and metals, lower against the gas than experiments do, and was off by 0.38 eV on average (76% of their mean size, or 3.7 decades in a rate at 250 °C), and rev-vdW-DF2 by 0.30 eV (59%). A second check judged r²SCAN+rVV10's mean errors by pass marks that we fixed beforehand. Its measurements are mostly of small molecules, and its desorptions mostly of weakly bound ones, near 200 K. The 55 free-energy barriers to desorption from metals were 22% off, mostly too high, which passes, but is no better than guessing one value for all (rev-vdW-DF2 was 30% off, mostly too low, and misses). Without Au and Ag r²SCAN+rVV10's error is 32%, which would miss. The 31 on bare oxides and graphite were 18% off, which passes (rev-vdW-DF2 was 29% off, and misses). The 20 prefactors of desorption were 1.5 decades off, mostly too high, which only just passes, but is no better than guessing one value for all. The 16 free-energy barriers to a first reaction on metals were 26% off, mostly too low, which misses (rev-vdW-DF2 was 26% off, mostly too low, and misses). The 14 free-energy barriers to a layer's decomposition on metals were 51% off, mostly too high, which misses, and is no better than guessing one value for all (rev-vdW-DF2 was 50% off, and misses). The worst was four times too high, in a perfect layer that left its fragments no free site, and 3 more layers gave no value. The 10 chances that a precursor reacts at a collision were 4.2 decades off, too high in 8, which misses, and is no better than guessing one value for all (rev-vdW-DF2 was 4.0 decades off, too high in 8, and misses). About half of those references are our estimates from the dose that saturates a face, whereas the calculation is for its best site. The 12 chances that H₂ or CH₄ reacts at a collision with a metal were 1.6 decades off, too high in 12, which passes (rev-vdW-DF2 was 1.0 decades off, too high in 10, and passes). The 43 full layers' densities were 27% off, which misses. On metals the outcome was right for 42 of 43 molecules that react on heating, and 18 of 27 that leave whole, which misses. Another 5 of its slowest cases hadn't ended. No rate was checked for a precursor of Mo, Ru or Hf, on a native oxide, or for any precursor on a layer. The Si₃N₄ slab isn't in its lowest form. The values here count from the slab as it was prepared, unless they say otherwise.", "definitions": "Energies are electronic ones, in eV, with no zero-point term. A binding energy, a top and a reaction energy count from the surface and the molecule apart, and are negative where they lie lower. A reaction's top is its highest saddle, or what stands in for one, and its products may lie higher still. Its barrier is that top above the whole molecule's bound state, as it's given. No barrier was searched between that state and the gas or a path's start, so the desorption barrier is taken as the binding's size. A reaction's values are those of the site where its path was followed, and its product may lie lower at another. A table of the fastest reaction's rates takes each method's own fastest at each temperature. But on a layer each reaction's way in from the gas was followed too, and gives the top where it's the harder step. A layer's loss counts from the intact layer, with any co-reactant apart. It's that of one of the better-held molecules, so a weaker one may go sooner, and the last ones later. A method that has no value for it is given r²SCAN+rVV10's in the fates. Those and the uptakes are a freshly dosed layer's, before any co-reactant. A star marks what is bound to the surface, and ·H a molecule or ligand that has taken up a hydrogen.", "rates": {"about": "Rates are by transition-state theory, from each named method's energies on r²SCAN+rVV10's structures, with a value for each temperature. The spread is the range of the methods' logarithms. rev-vdW-DF2 and optB88-vdW are close kin, so their agreement shows little. Gases are ideal, with their translation, rigid rotation, symmetry number and spin. Calculated vibrations are r²SCAN+rVV10's harmonic ones, of the whole molecule and of the surface's light atoms that it engages. A small imaginary one counts as real, and any under 50 cm⁻¹ is raised to that. Estimated vibrations come from a rule of ours, which turns a gas's rigid motions into soft vibrations and is fitted to calculated ones, so their prefactors are only typical ones. On 919 calculated states, most of them outside that fit, it misses the free energy's thermal part by 12% on average (about 13-fold in a rate at 280 °C), and by far more with bulky ligands, so it's shifted to match a like calculated state where there is one. Every site is taken to cover 0.2 nm², to match the calculated one, to ignore its neighbours and to trap each molecule that strikes it while it's empty. Desorption follows from that by detailed balance. “At once” marks a constant over kT/h, about 10¹³ s⁻¹, where this theory fails and no spread is given. A reaction's rate is how fast an unreacted site is converted for good, if that were its only reaction. A product can fall back until its by-product leaves, or until a further step uses it up, which is assumed to take a second. Only the time that a site spends unreacted is counted, so a rate can exceed that step's. A reaction with no barrier, whose product lies below the bound molecule, is taken straight from the gas, with no wait as that molecule, so its rate is an upper limit. A layer's group that leaves as a molecule counts as lost only once it's in the gas. An H atom that splits off an arriving molecule on a metal is assumed not to return. The rate includes the wait for a molecule, so it can't exceed the collisions, and methods that all reach that limit may still differ on the barrier. Tunnelling, other conformers and a weakly bound molecule's free gliding are left out, so the spread isn't the whole error. These are single steps on an ideal face, and not rates of growth.", "celsius": [250, 400, 550], "pressures_Pa": {"precursor": 10, "inhibitor": 100, "co-reactant": 100}}, "surfaces": {"W(110)": {"is": "bare W(110)", "work_function_eV": {"r²SCAN+rVV10": 4.99}}, "Si₃N₄": {"is": "amorphous Si₃N₄ with 4.3 NH₂ and 4.3 NH per nm²", "note": "This is one patch of 1.2 nm² of one glass, whose sites differ from each other and from other patches'. Its top has tetrahedra that share an edge, which may be unusually reactive.", "slab's_band_edges_from_the_vacuum_eV": {"r²SCAN+rVV10": {"highest_filled": -4.53, "lowest_empty": -0.76}, "HSE06-D3(BJ)": {"highest_filled": -5.15, "lowest_empty": -0.75}}}}, "precursor_on_the_clean_surfaces": {"W(110)": {"cell": "1.13 nm², 64 atoms before the gas, 3×3 k-points and 570 eV", "whole_molecule": {"held_by": "4 bonds between its F and the face's W and 2 bonds between its Mo and the face's W", "shortest_distances_Å": {"its F to the face's W": 2.05, "its Mo to the face's W": 3.19}, "its_most_stretched_bond": "Mo–F, by 15%", "bader_charge_of_the_bound_molecule_e": -1.7, "binding_energy_eV": {"r²SCAN+rVV10": -3.48, "rev-vdW-DF2": -2.59, "optB88-vdW": -2.76, "spread": "0.89 eV (26%)"}, "vibrations": "calculated", "desorption": {"log10_prefactor_per_second_at_400_C": 16.0, "log10_rate_constant_per_second": {"r²SCAN+rVV10": [-16.4, -9.1, -4.5], "rev-vdW-DF2": [-7.8, -2.4, 0.9], "optB88-vdW": [-9.4, -3.7, -0.1], "spread": [8.6, 6.7, 5.4]}}}, "fastest_reaction_by_r²SCAN+rVV10_at_400_C": {"equation": "MoF₆ → MoF₄* + F* + F*, in which further bonds part too", "doubts": ["Some of these results are doubtful; see the notes after them."], "sort": "scission of its Mo–F bond", "lengths_at_its_top_Å": {"Mo–F, parting": 2.26}, "bader_charge_of_the_gas's_atoms_at_its_end_e": -3.01, "barrier_eV": {"r²SCAN+rVV10": 0.24, "rev-vdW-DF2": -0.02, "optB88-vdW": 0.05, "spread": "0.26 eV (108%)"}, "reaction_energy_eV": {"r²SCAN+rVV10": -5.88, "rev-vdW-DF2": -4.99, "optB88-vdW": -5.07, "spread": "0.89 eV (15%)"}, "vibrations": "calculated and estimated", "log10_prefactor_per_second_at_400_C": 12.7, "notes_on_the_results": {"doubts": ["One of its bonds parts where no saddle was located, so its saddle is that of another stage.", "Its saddle is very loose, or another motion's.", "Bonds other than its own changed too, and the energies include that.", "Its reaction energy is that of a lower form of the product, to which no way was calculated."]}}, "other_reactions": [{"equation": "MoF₆ → MoF₄* + F* + F*", "doubts": ["Some of these results are doubtful; see the notes after them."], "r²SCAN+rVV10": {"reaction_energy_eV": -5.97}, "notes_on_the_results": {"doubts": ["No path was found.", "Its reaction energy is that of a lower form of the product, to which no way was calculated."]}}]}, "Si₃N₄": {"cell": "1.16 nm², 105 atoms before the gas, 1×1 k-points and 570 eV", "whole_molecule": {"held_by": "1 bond between its Mo and the face's N and 4 hydrogen bonds between its F and the face's H", "shortest_distances_Å": {"its Mo to the face's N": 2.32, "its F to the face's H": 2.12}, "bader_charge_of_the_bound_molecule_e": -0.38, "binding_energy_eV": {"r²SCAN+rVV10": -1.23, "rev-vdW-DF2": -0.95, "optB88-vdW": -1.14, "HSE06-D3(BJ)": -1.15, "spread": "0.28 eV (23%)"}, "vibrations": "calculated", "desorption": {"log10_prefactor_per_second_at_400_C": 17.3, "log10_rate_constant_per_second": {"r²SCAN+rVV10": [7.0, 9.3, 10.8], "rev-vdW-DF2": [9.7, 11.4, 12.5], "optB88-vdW": [7.9, 10.0, 11.3], "HSE06-D3(BJ)": [7.8, 9.9, 11.3], "spread": [2.7, 2.1, 1.7]}}}, "fastest_reaction_by_r²SCAN+rVV10_at_400_C": {"equation": "N–H* + MoF₆ → N–MoF₅* + HF", "doubts": ["Some of these results are doubtful; see the notes after them."], "sort": "exchange of its F with the face's N–H", "lengths_at_its_top_Å": {"N–H, parting": 1.43, "Mo–F, parting": 1.9, "Mo–N, forming": 2.2}, "barrier_eV": {"r²SCAN+rVV10": 0.59, "rev-vdW-DF2": 0.58, "optB88-vdW": 0.62, "HSE06-D3(BJ)": 0.6, "spread": "0.04 eV (7%)"}, "reaction_energy_with_the_by_product_in_the_gas_eV": {"r²SCAN+rVV10": -0.37, "rev-vdW-DF2": -0.33, "optB88-vdW": -0.47, "HSE06-D3(BJ)": -0.64, "spread": "0.31 eV (84%)"}, "desorption_barrier_of_the_by_product_eV": {"r²SCAN+rVV10": 0.44, "rev-vdW-DF2": 0.39, "optB88-vdW": 0.44, "HSE06-D3(BJ)": 0.35, "spread": "0.09 eV (20%)"}, "vibrations": "calculated", "log10_prefactor_per_second_at_400_C": 12.1, "notes_on_the_results": {"doubts": ["Another proposed path, which might be lower, came to nothing in DFT."]}}, "other_reactions": [{"equation": "MoF₆ → MoF₅* + F*, opening one of the face's Si–N bonds", "r²SCAN+rVV10": {"reaction_energy_eV": -1.85}, "notes_on_the_results": {"doubts": ["At 400 °C its product mostly falls back."]}}]}}, "inhibitor_on_the_clean_surfaces": {"W(110)": {"cell": "1.13 nm², 64 atoms before the gas, 3×3 k-points and 510 eV", "whole_molecule": {"held_by": "2 bonds between its S and the face's W", "shortest_distances_Å": {"its S to the face's W": 2.42}, "bader_charge_of_the_bound_molecule_e": -0.22, "binding_energy_eV": {"r²SCAN+rVV10": -2.16, "rev-vdW-DF2": -1.87, "optB88-vdW": -1.83, "spread": "0.33 eV (15%)"}, "vibrations": "calculated", "desorption": {"log10_prefactor_per_second_at_400_C": 18.0, "log10_rate_constant_per_second": {"r²SCAN+rVV10": [-1.8, 2.7, 5.5], "rev-vdW-DF2": [1.1, 4.9, 7.3], "optB88-vdW": [1.5, 5.2, 7.5], "spread": [3.3, 2.5, 2.0]}}}, "fastest_reaction_by_r²SCAN+rVV10_at_400_C": {"equation": "BuSH → SBu* + H*, by S–H scission", "doubts": ["Some of these results are doubtful; see the notes after them."], "sort": "scission of its S–H bond", "bader_charge_of_the_gas's_atoms_at_its_end_e": -1.09, "vibrations": "calculated", "notes_on_the_results": {"doubts": ["No barrier was found on the path to its product, so its rate is an upper limit."]}}, "log10_rate_of_the_fastest_reaction_per_site_per_second": {"r²SCAN+rVV10": [5.4, 5.3, 5.3], "rev-vdW-DF2": [5.4, 5.3, 5.3], "optB88-vdW": [5.4, 5.3, 5.3], "spread": [0.0, 0.0, 0.0]}, "other_reactions": [{"equation": "BuSH → C₄H₉* + S* + H*, in which further bonds part too", "doubts": ["Some of these results are doubtful; see the notes after them."], "notes_on_the_results": {"doubts": ["Bonds other than its own changed too, and the energies include that.", "A path with a saddle 0.62 eV lower was passed over, for its poorer product or its other stages.", "Its reaction energy is that of a lower form of the product, to which no way was calculated."]}}]}, "Si₃N₄": {"cell": "1.16 nm², 105 atoms before the gas, 1×1 k-points and 510 eV", "whole_molecule": {"held_by": "1 hydrogen bond between its H and the face's N and 1 hydrogen bond between its S and the face's H", "shortest_distances_Å": {"its H to the face's N": 2.03, "its S to the face's H": 2.5}, "bader_charge_of_the_bound_molecule_e": -0.04, "binding_energy_eV": {"r²SCAN+rVV10": -0.77, "rev-vdW-DF2": -0.71, "optB88-vdW": -0.87, "HSE06-D3(BJ)": -0.88, "ωB97M-V": -0.77, "spread": "0.17 eV (22%)"}, "vibrations": "calculated", "desorption": {"log10_prefactor_per_second_at_400_C": 17.1, "log10_rate_constant_per_second": {"r²SCAN+rVV10": [10.9, 12.3, 13.2], "rev-vdW-DF2": [11.5, 12.8, "at once"], "optB88-vdW": [9.9, 11.6, 12.6], "HSE06-D3(BJ)": [9.8, 11.5, 12.5], "ωB97M-V": [10.9, 12.3, 13.2], "spread": [1.7, 1.3, null]}}}, "fastest_reaction_by_r²SCAN+rVV10_at_400_C": {"equation": "NH₂* + BuSH → SBu* + NH₃", "sort": "condensation of its S–H with the face's N–H group", "lengths_at_its_top_Å": {"S–H, parting": 2.42, "H–N, forming": 1.02, "Si–S, forming": 2.84}, "barrier_eV": {"r²SCAN+rVV10": 1.05, "rev-vdW-DF2": 0.96, "optB88-vdW": 1.01, "HSE06-D3(BJ)": 1.03, "ωB97M-V": 1.07, "spread": "0.11 eV (10%)"}, "top_eV": {"r²SCAN+rVV10": 0.28, "rev-vdW-DF2": 0.25, "optB88-vdW": 0.14, "HSE06-D3(BJ)": 0.14, "ωB97M-V": 0.3, "spread": "0.16 eV (57%)"}, "reaction_energy_with_the_by_product_in_the_gas_eV": {"r²SCAN+rVV10": -0.19, "rev-vdW-DF2": -0.22, "optB88-vdW": -0.29, "HSE06-D3(BJ)": -0.34, "ωB97M-V": -0.2, "spread": "0.15 eV (79%)"}, "the_same_with_the_product_settled_to_a_lower_form_which_the_rates_do_not_use_eV": {"r²SCAN+rVV10": -0.32, "rev-vdW-DF2": -0.33, "optB88-vdW": -0.42, "HSE06-D3(BJ)": -0.46, "ωB97M-V": -0.36, "spread": "0.14 eV (44%)"}, "desorption_barrier_of_the_by_product_eV": {"r²SCAN+rVV10": 0.54, "rev-vdW-DF2": 0.51, "optB88-vdW": 0.57, "HSE06-D3(BJ)": 0.56, "ωB97M-V": 0.55, "spread": "0.06 eV (11%)"}, "vibrations": "calculated", "log10_prefactor_per_second_at_400_C": 11.5}, "log10_rate_of_the_fastest_reaction_per_site_per_second": {"r²SCAN+rVV10": [-4.7, -3.8, -3.2], "rev-vdW-DF2": [-4.4, -3.5, -3.0], "optB88-vdW": [-3.3, -2.7, -2.3], "HSE06-D3(BJ)": [-3.4, -2.7, -2.3], "ωB97M-V": [-4.8, -3.9, -3.3], "spread": [1.5, 1.2, 1.0]}, "other_reactions": [{"equation": "BuSH → SBu* + H*, by S–H scission, opening one of the face's Si–N bonds", "notes_on_the_results": {"doubts": ["At 400 °C its product mostly falls back."]}}]}}, "inhibitor_layers": {"W(110)": {"form": "a layer of C₄H₉S from BuSH, held by S–W bonds (BuSH → C₄H₉S* + ½ H₂)", "molecules_in_the_cell": 9, "molecules_per_nm2": 6.1, "height_Å": 8.1, "bonds_to_the_face": {"S–W": {"for_each_molecule": 2.9, "mean_Å": 2.48}}, "share_of_the_face_hidden_from_above": 0.99, "widest_opening_from_above_Å": 0.4, "widest_opening_with_one_missing_Å": 3.0, "energy_of_adding_the_first_eV": {"r²SCAN+rVV10": -2.84, "rev-vdW-DF2": -2.58, "optB88-vdW": -2.56, "spread": "0.28 eV (10%)"}, "loss_by_heat": {"equation": "C₄H₉S* → C₄H₉* + S*", "doubts": ["Some of these results are doubtful; see the notes after them."], "vibrations": "calculated and estimated", "notes_on_the_results": {"doubts": ["By r²SCAN+rVV10 at 400 °C its product mostly falls back, so its rate of crossing is an upper limit on its decomposing by this path.", "In C₄H₉S* → C₄H₉* + S* nothing was followed to the gas. Its products were reached by no joined path, and may still lie far above their lowest places. So the molecule may decompose nearly as fast as it crosses that top.", "Its reaction energy is that of a lower form of the product, to which no way was calculated.", "The layer is crowded, in that its weakest molecule gains 0.6 eV less than a lone one in r²SCAN+rVV10. Any one molecule's loss can relieve that, so a fast loss may only thin the layer."]}}, "loss_by_H₂": {"equation": "C₄H₉S* + H₂ → BuSH + H*", "doubts": ["Some of these results are doubtful; see the notes after them."], "note": "In r²SCAN+rVV10 its top is crossed far faster than this, and the rate is set by the escape of what leaves.", "reaction_energy_with_the_by_product_in_the_gas_eV": {"rev-vdW-DF2": 2.11, "optB88-vdW": 2.34}, "vibrations": "calculated", "notes_on_the_results": {"doubts": ["Another proposed path, which might be lower, came to nothing in DFT.", "A stretch of its way has no located saddle, and a higher one may lie there.", "This is of H₂'s binding. No bound state of the whole molecule was found.", "The layer is crowded, in that its weakest molecule gains 0.6 eV less than a lone one in r²SCAN+rVV10. Any one molecule's loss can relieve that, so a fast loss may only thin the layer."]}}}, "Si₃N₄": {"height_Å": 4.0, "bonds_to_the_face": {"S–Si": {"for_each_molecule": 1.0, "mean_Å": 2.16}}, "share_of_the_face_hidden_from_above": 0.75, "widest_opening_with_one_missing_Å": 5.9, "face's_protons_left_in_the_cell": {"N–H": 9}, "energy_of_adding_the_first_eV": {"r²SCAN+rVV10": -0.42, "rev-vdW-DF2": -0.42, "optB88-vdW": -0.54, "HSE06-D3(BJ)": -0.61, "ωB97M-V": -0.45, "spread": "0.19 eV (45%)"}, "notes_on_the_results": {"doubts": ["By r²SCAN+rVV10 this form wouldn't be taken up in 100 s at 100 Pa and then stay for a second, between 100 and 300 °C, so the layer may not form."]}}}, "precursor_on_a_full_layer": {"W(110)": {"note": "These take the layer as given, though r²SCAN+rVV10 doesn't show it to stay at 250 or 400 or 550 °C.", "cell": "1.48 nm², with 210 atoms in the slab and its layer, 2×2 k-points and a cutoff of 570 eV", "doubts": ["Some of these results are doubtful; see the notes after them."], "not_searched": ["The clean face's reaction MoF₆ → MoF₄* + F* + F* wasn't searched here."], "whole_molecule": {"held_by": "the charge that it has traded with the surface, with no bond or hydrogen bond, going by distances", "shortest_distances_Å": {"its F to an inhibitor's H": 2.35}, "height_of_its_Mo_above_the_undisturbed_layer's_highest_heavy_atom_Å": 2.2, "bader_charge_of_the_bound_molecule_e": -0.78, "binding_energy_eV": {"r²SCAN+rVV10": -1.67, "rev-vdW-DF2": -1.34, "optB88-vdW": -1.56, "spread": "0.33 eV (20%)"}, "vibrations": "estimated", "desorption": {"log10_prefactor_per_second_at_400_C": 15.3, "log10_rate_constant_per_second": {"r²SCAN+rVV10": [0.6, 3.9, 6.0], "rev-vdW-DF2": [3.8, 6.4, 8.0], "optB88-vdW": [1.6, 4.7, 6.6], "spread": [3.2, 2.5, 2.0]}}}, "fastest_reaction_by_r²SCAN+rVV10_at_400_C": {"doubts": ["Some of these results are doubtful; see the notes after them."], "sort": "scission of its Mo–F bond", "barrier_eV": {"r²SCAN+rVV10": 1.83, "rev-vdW-DF2": 2.28, "optB88-vdW": 2.16, "spread": "0.45 eV (25%)"}, "reaction_energy_eV": {"r²SCAN+rVV10": -2.03, "rev-vdW-DF2": -1.14, "optB88-vdW": -1.37, "spread": "0.89 eV (44%)"}, "vibrations": "estimated", "log10_prefactor_per_second_at_400_C": 12.2, "notes_on_the_results": {"doubts": ["A constrained structure stands in for its transition state, so its rate is rough.", "Its top is a structure with the whole precursor held where its way in between the inhibitors was hardest in the learned potential. That top, and so the barrier, are those of getting in between the inhibitors, and not of the change in bonds.", "The search moved inhibitors by up to 4.3 Å across the face, and the energies include that. No barrier to those moves was calculated, so the layer may block more than this shows.", "Other bonds changed too, or an inhibitor was pushed up, and the energies include that."]}}, "note_on_the_rates": "They take the molecule to wait as the bound ion, whose coverage isn't known. An empty site's rate, which is an upper limit, has a log10 of -1.7 at 400 °C in r²SCAN+rVV10.", "log10_rate_of_the_fastest_reaction_per_site_per_second": {"r²SCAN+rVV10": [-6.0, -2.2, -1.4], "rev-vdW-DF2": [-10.5, -7.6, -6.4], "optB88-vdW": [-9.1, -5.1, -4.8], "spread": [4.5, 5.4, 5.0]}, "notes_on_the_results": {"doubts": ["The bound precursor is partly or wholly an ion, with no bond to the face or the layer. Such ions repel, so this binding holds only for about one to a cell, and doesn't show that they would fill the sites. No hybrid checked that transfer of charge, which semilocal functionals tend to overstate."]}}, "Si₃N₄": "It wasn't calculated, since this layer isn't shown to stay at any of these temperatures, by any of the methods."}, "precursor_on_a_layer_with_one_molecule_missing": {"W(110)": {"note": "These take the layer as given, though r²SCAN+rVV10 doesn't show it to stay at 250 or 400 or 550 °C.", "cell": "1.48 nm², with 196 atoms in the slab and its layer, 2×2 k-points and a cutoff of 570 eV", "doubts": ["Some of these results are doubtful; see the notes after them."], "not_searched": ["No further reaction was searched, since in the learned potential the precursor reacts freely with the face itself."], "whole_molecule": {"held_by": "bonding of its F to the face's W and bonding of its Mo to the face's W", "shortest_distances_Å": {"its Mo to the face's W": 2.84, "its F to the face's W": 2.05}, "height_of_its_Mo_above_the_undisturbed_layer's_highest_heavy_atom_Å": -4.5, "bader_charge_of_the_bound_molecule_e": -2.17, "binding_energy_eV": {"r²SCAN+rVV10": -3.65, "rev-vdW-DF2": -2.58, "optB88-vdW": -2.86, "spread": "1.07 eV (29%)"}, "vibrations": "estimated", "desorption": {"log10_prefactor_per_second_at_400_C": 16.6, "log10_rate_constant_per_second": {"r²SCAN+rVV10": [-17.5, -9.9, -5.1], "rev-vdW-DF2": [-7.2, -1.9, 1.5], "optB88-vdW": [-10.0, -4.0, -0.3], "spread": [10.3, 8.0, 6.6]}}}, "fastest_reaction_by_r²SCAN+rVV10_at_400_C": {"equation": "MoF₆ → MoF₅* + F*", "doubts": ["Some of these results are doubtful; see the notes after them."], "sort": "scission of its Mo–F bond", "lengths_at_its_top_Å": {"Mo–F, parting": 2.88}, "barrier_eV": {"r²SCAN+rVV10": 0.27, "rev-vdW-DF2": -0.05, "optB88-vdW": -0.05, "spread": "0.32 eV (119%)"}, "top_eV": {"r²SCAN+rVV10": -3.37, "rev-vdW-DF2": -2.62, "optB88-vdW": -2.91, "spread": "0.75 eV (22%)"}, "reaction_energy_eV": {"r²SCAN+rVV10": -4.25, "rev-vdW-DF2": -3.22, "optB88-vdW": -3.45, "spread": "1.03 eV (24%)"}, "vibrations": "estimated", "log10_prefactor_per_second_at_400_C": 13.2, "notes_on_the_results": {"doubts": ["Its saddle wasn't followed down to the reactants and the products.", "The search met a form of the layer that lies 0.20 eV below the one that it was given, and its energies count from that.", "The search moved inhibitors by up to 1.9 Å across the face, and the energies include that. No barrier to those moves was calculated, so the layer may block more than this shows."]}}, "log10_rate_of_the_fastest_reaction_per_site_per_second": {"r²SCAN+rVV10": [4.2, 4.0, 3.5], "rev-vdW-DF2": [4.2, 4.1, 3.7], "optB88-vdW": [4.2, 3.9, 3.5], "spread": [0.0, 0.2, 0.2]}, "notes_on_the_results": {"doubts": ["The search met a form of the layer that lies 0.20 eV below the one that it was given, and its energies count from that.", "The search moved inhibitors by up to 1.6 Å across the face, and the energies include that. No barrier to those moves was calculated, so the layer may block more than this shows."]}}, "Si₃N₄": "It wasn't calculated, since this layer isn't shown to stay at any of these temperatures, by any of the methods."}, "comparison": {"about": "These are calculated steps on ideal slabs, and no forecast of whether or where a film grows, even where the methods agree. A rule that we built on such steps called 22 of 50 published cases of selective deposition rightly (44%), where always saying “no selectivity” gets 25. What follows comes from the same states as the rates above. The precursor's uptake is how often an empty site gains it for at least a second. Where the bound molecule stays that long, every collision is assumed to count, less any that a calculated saddle before that state turns back. Otherwise it's the collisions times the chance of its likeliest reaction that leaves its central atom there. It has a range where a product can fall back or carry that atom off, or where the whole molecule, if it ignored its neighbours, would fill most sites but leaves within a second, as the further step that uses that state up takes a second or no time. Where r²SCAN+rVV10 has a by-product leave within that second, its calculated exit is the further step, and gives no range. By our own criterion the inhibitor stays where a lone molecule takes the layer's form within 100 s at 100 Pa, and then can't return to the gas within a second. A form that loses an H to a metal, or an acidic one to a bare metallic nitride's N or a metal's adsorbed O (whose hop to the metal is assumed), stays instead unless it's over 0.2 eV uphill in free energy, with that H adsorbed or gone as H₂ at 0.1 Pa, and always where we lack the H's energy. The layer is then taken to be complete, unless heat removes one of its molecules, or takes one over the top of a scission on a metal (other than a β hydrogen's), within a second, which may only thin it, and the precursor then has no rate. Nor has it where a form that wouldn't last crosses such a top, or loses one of two fragments other than H, sooner than it returns to the gas. Otherwise, where no form stays the surface is taken to be clean, though a few molecules may still break there, and where only another form does, whose layer wasn't calculated, the precursor has no rate. A layer is full by our own cut-off on what a further molecule gains, and a missing molecule's site is as it was before the inhibitor came. Further bonds, cross-links and reactions of a molecule's leftover ligands are left out, and only a few sorts of loss were searched. A form that has given off a by-product is assumed not to return, though on a hydroxylated oxide it might, by taking a neighbouring OH's proton.", "the_inhibitor's_fate": {"W(110)": {"r²SCAN+rVV10": ["thins or decomposes", "thins or decomposes", "thins or decomposes"], "rev-vdW-DF2": ["thins or decomposes", "thins or decomposes", "thins or decomposes"], "optB88-vdW": ["thins or decomposes", "thins or decomposes", "thins or decomposes"]}, "Si₃N₄": {"r²SCAN+rVV10": ["reacts too slowly to stay", "reacts too slowly to stay", "reacts too slowly to stay"], "rev-vdW-DF2": ["reacts too slowly to stay", "reacts too slowly to stay", "reacts too slowly to stay"], "optB88-vdW": ["reacts too slowly to stay", "reacts too slowly to stay", "reacts too slowly to stay"], "HSE06-D3(BJ)": ["reacts too slowly to stay", "reacts too slowly to stay", "reacts too slowly to stay"], "ωB97M-V": ["reacts too slowly to stay", "reacts too slowly to stay", "reacts too slowly to stay"]}}, "log10_of_the_precursor's_uptake_on_W(110)_over_that_on_Si₃N₄": {"without the inhibitor": {"r²SCAN+rVV10": [0.2, 1.0, 1.7], "rev-vdW-DF2": [2.2, 2.9, 3.3], "optB88-vdW": [0.5, 1.8, "1.4 to 2.4"], "spread": [2.0, 1.9, 1.9]}}, "at_400_C": {"without the inhibitor": "By r²SCAN+rVV10, on W(110) the precursor binds by 3.5 eV and stays, and is assumed to be taken up at every collision, which is an upper limit, as any barrier on its way in is left out. On Si₃N₄ the precursor is taken up by reacting (N–H* + MoF₆ → N–MoF₅* + HF), at about 10^3 s⁻¹. Its calculated uptake is at least tenfold faster on W(110) by all 3 methods. It's over 1 s⁻¹ on both by all 3 methods."}}, "run_times": {"about": "Measured hours of all the calculations that this pair draws on, most of which other records share. A card is a GPU.", "programs": ["dft", "dft", "PET-MAD-S 1.6.0", "dft-python", "simple-dftd3 1.7"], "r²SCAN+rVV10": {"core_hours": 2532.88}, "rev-vdW-DF2": {"core_hours": 234.2}, "optB88-vdW": {"core_hours": 239.49}, "HSE06-D3(BJ)": {"core_hours": 1.07, "card_hours": 0.12}, "ωB97M-V": {"core_hours": 0.56, "card_hours": 0.12}, "searches, and other runs": {"core_hours": 620.53, "card_hours": 0.25}}}